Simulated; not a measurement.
{"formula": "MgAl2Cl8", "space_group": "C2/c", "property": "band gap under pressure", "method": {"name": "r²SCAN+rVV10, from cells of slightly less and more volume with the shape and atoms relaxed, at 0 K", "program": "dft", "known_error": "In our tests of r²SCAN on nine mostly stiff crystals without moments, the gap's dE/d ln V was on average 1.0 eV from the measured one and its dE/dP 7 meV per GPa, though a soft crystal's error per GPa can be many times that."}, "notes": ["Its molecules, chains or layers are only weakly bound to one another, so the modulus, and any slope per GPa, is rough.", "The remaining notes are on the crystal's structure and ground state.", "The gap of a halide in r²SCAN+rVV10 is typically 25 to 35% too narrow, by our tests."], "caution": "Some of these results are doubtful; see the notes after them.", "structure": {"cell": {"a": 16.918, "b": 7.57, "c": 11.626, "beta": 131.61}, "sites": [["Mg", "4e", 0, 0.012, 0.25], ["Al", "8f", 0.0896, 0.2556, 0.0349], ["Cl", "8f", 0.07, 0.2275, 0.6858], ["Cl", "8f", 0.0897, 0.2496, 0.2219], ["Cl", "8f", 0.1598, 0.0185, 0.0291], ["Cl", "8f", 0.1631, 0.4882, 0.0504]], "relaxed_in": "r²SCAN+rVV10", "starting_structure": "a calculated one from the Materials Project"}, "values": {"gap_slope_with_pressure_meV_per_GPa": 13.5, "gap_slope_with_log_volume_eV": -0.14, "least_direct_gap_slope_with_log_volume_eV": 0.23, "hydrostatic_bulk_modulus_GPa": 10.7}, "ground_state": {"method": "r²SCAN+rVV10", "program": "dft", "energy_above_hull_meV_per_atom": 20, "band_gap_eV": 5.88, "magnetic_order": "none"}, "notes_on_the_results": {"notes": ["With 2% less and more volume (steps of 0.02 in ln V), and the shape and atoms relaxed, the pressure changes by +0.23 and −0.19 GPa, which is a bulk modulus of 10.7 GPa. Each 1% of volume changes a by 0.14%, b by 0.61% and c by 0.08%, and the angles too.", "The r²SCAN+rVV10 gap changes by +5 meV when squeezed and by −1 meV when stretched, so dE/d ln V is −0.14 eV and dE/dP is 13.5 meV per GPa. The two sides differ, so that slope is rough.", "The least direct gap changes by −3 meV when squeezed and by +6 meV when stretched, so its dE/d ln V is 0.23 eV and its dE/dP is −21.3 meV per GPa. The two sides differ, so that slope is rough.", "A slope of under 1 eV in the volume is within the method's error, so even its sign is unsure.", "The remaining notes are on the crystal's structure and ground state.", "Learned potentials relaxed some other structures of this formula and put them higher, and DFT didn't calculate them, so one may still be lower."]}, "run_times": {"this_property": ["r²SCAN+rVV10 relaxation in a fixed cell, 9 runs (22 atoms, 75 k-points): from 13 s (2 steps) to 33 s (5 steps) on 16 vCPUs (AMD EPYC), summing to 3.2 min.", "r²SCAN+rVV10 single point with band energies, 3 runs (22 atoms, 18 k-points): from 7 s to 9 s (both of those: bands at 28 k-points) on 16 vCPUs (AMD EPYC), summing to 25 s.", "Together these used 58 vCPU-minutes."]}}